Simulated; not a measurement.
{"formula": "Er2Zn(SO4)2(TeO3)2", "space_group": "P-1", "property": "refractive index and optical absorption", "method": {"name": "r²SCAN by independent particles, moved to HSE06's gap, without excitons, local fields, phonons or spin–orbit coupling", "program": "our DFT code"}, "notes": ["If p, d or f levels of Te form a band edge, spin–orbit coupling mixes them, which can brighten a weak or forbidden transition, though not one that parity forbids, and can shrink the spread between polarisations. The 4f electrons of Er are held in the core, so every transition from or to them is missing, and the real crystal can absorb light below these onsets.", "Coordinates of k are in the reciprocal axes of the conventional cell.", "The remaining notes are on the crystal's structure and ground state.", "Er is calculated as trivalent, with its 4f electrons held in the core, so their moment and levels are left out. Its PAW file is pslibrary's, regenerated with an added f projector that was set by agreement with VASP.", "The gap in r²SCAN is usually too narrow, but the 4f levels that are left out, above all Pr's and Tb's, can really lie inside a wide gap, and make the real one narrower still.", "The ground state's values with spin–orbit coupling are our DFT code's without it, plus the changes that VASP finds in r²SCAN, since our DFT code can't add it with our PAW files that hold 4f electrons in the core."], "structure": {"cell": {"a": 5.221, "b": 7.757, "c": 8.036, "alpha": 64.29, "beta": 73.23, "gamma": 85.42}, "sites": [["Er", "2i", 0.0774, 0.2521, 0.5178], ["Zn", "1a", 0, 0, 0], ["Te", "2i", 0.4848, 0.7249, 0.1632], ["S", "2i", 0.2411, 0.7542, 0.7475], ["O", "2i", 0.1079, 0.5919, 0.7502], ["O", "2i", 0.1349, 0.7699, 0.9304], ["O", "2i", 0.1788, 0.926, 0.5857], ["O", "2i", 0.2466, 0.559, 0.3967], ["O", "2i", 0.2486, 0.923, 0.1696], ["O", "2i", 0.2778, 0.1949, 0.7448], ["O", "2i", 0.4678, 0.2677, 0.2882]], "relaxed_in": "r²SCAN", "starting_structure": "a calculated one from the Materials Project"}, "values": {"refractive_index_at_long_wavelengths": 1.81, "electronic_permittivity": 3.29, "refractive_index_at_589_nm": 1.84, "refractive_index_at_589_nm_by_polarisation": {"at 30° from c": 1.79, "at 53° from b": 1.85, "at 19° from a": 1.88}, "birefringence_at_long_wavelengths": 0.082, "birefringence_at_589_nm": 0.091, "abbe_number": 46, "onset_of_direct_absorption_at_1_per_μm_eV": 5.96, "onset_above_band_gap_eV": 0.13, "onset_of_direct_absorption_at_10_per_μm_eV": 5.98, "direct_absorption_at_589_nm_per_μm": 0, "efficiency_of_an_ideal_solar_cell_0.5_μm_thick_by_direct_absorption_percent": 0.0}, "ground_state": {"method": "r²SCAN", "program": "our DFT code", "energy_above_hull_meV_per_atom": 0, "magnetic_order_without_4f_moments": "none"}, "notes_on_the_results": {"notes": ["Every transition is moved up by 1.13 eV, which makes the least direct gap 5.96 eV, as in HSE06. The band gap in HSE06 is 5.83 eV, and without phonons nothing is absorbed between the two.", "The transition across r²SCAN's least direct gap, at a point near k = (0.33, 0.2, 0.53), is weak: its Kane energy 2|p|²/m is 0.39 eV, as a mean over polarisations. The first transition at that point whose mean Kane energy is 1 eV or more lies 1.00 eV higher. But absorption is strong just above that gap, so the transition across the least direct gap doesn't describe the edge.", "Some polarisation reaches 1 per μm at 5.96 eV, and at 6.29 eV all of them do, a spread of 0.33 eV. The first polarisation lies at 43° from a and the last at 39° from c, 88° apart.", "Up to 13 eV, the mean ε₂, smoothed, has peaks of 3.0 at 7.0 eV, 3.2 at 7.4 eV, 3.3 at 9.5 eV and 3.7 at 11.1 eV.", "The onsets share the error of HSE06's gap. In our tests on crystals other than halides to which it gave 4 to 6 eV, HSE06 missed 14 measured band gaps by 0.4 eV on average, nearly always too narrow, and 28 edges of absorption by as much, either way."], "on_the_method": {"known_error": "We have no test with 4f electrons held in the core, and in our tests on 54 other crystals with direct gaps over 1.2 eV, it missed the refractive index measured below the gap by 3% on average."}}, "run_times": {"this_property": ["Our DFT code, HSE06 single point with band energies (21 atoms, 36 k-points, bands at 7 k-points): 4.9 min on 16 vCPUs (AMD EPYC).", "Our DFT code, r²SCAN single point with independent-particle optics, 2 runs (21 atoms, 80 k-points): 21 s (1 k-point for the optics, 49 empty bands) and 4.6 min (72 empty bands) on 16 vCPUs (AMD EPYC).", "Together these used 2.6 vCPU-hours."]}}